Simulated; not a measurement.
{"formula": "Y2FePt4Ge3", "space_group": "P-4m2", "property": "altermagnetism and spin splitting", "method": {"name": "r²SCAN", "program": "dft", "known_error": "Its classing of a given order agreed with a second analysis for all 137 antiferromagnets in our tests, so it is as sure as the calculated order and structure."}, "notes": ["The values leave out spin–orbit coupling.", "The remaining notes are on the crystal's structure and ground state.", "r²SCAN puts the magnetic metals Cr, Fe and Co too low in energy beside many of their compounds, so one that has been made can seem unstable, most of all where that element is among its competing phases.", "r²SCAN can give a metal moments that are too large, or that the real one lacks, and can choose the wrong order."], "values": {"is_altermagnet": false, "largest_spin_moment_within_a_sphere_μB": 3.11}, "structure": {"cell": {"a": 4.191, "c": 10.318}, "sites": [["Y", "2g", 0, 0.5, 0.2462], ["Fe", "1a", 0, 0, 0], ["Pt", "1c", 0.5, 0.5, 0.5], ["Pt", "1d", 0, 0, 0.5], ["Pt", "2g", 0, 0.5, 0.8688], ["Ge", "1b", 0.5, 0.5, 0], ["Ge", "2g", 0, 0.5, 0.6366]], "relaxed_in": "r²SCAN", "starting_structure": "a calculated one from the Alexandria database"}, "ground_state": {"method": "r²SCAN", "program": "dft", "energy_above_hull_meV_per_atom": 26, "magnetic_order": "antiferromagnetic"}, "notes_on_the_results": {"notes": ["In the calculated order, spins are parallel out to 9.37 Å, and opposed in all of the Fe–Fe pairs at 10.32 Å and in all at 11.14 Å. The real crystal's pattern can be another.", "It isn't an altermagnet, since a translation takes one spin's atoms to the other's, which makes the two spins' bands the same at every k-point. None of the orders that were searched is one."]}}